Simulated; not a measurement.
{"formula": "KV(HPO3)2", "space_group": "Cmc2_1", "property": "lattice thermal conductivity", "of": {"temperature_K": 600}, "method": {"name": "the phonons' Boltzmann equation with three-phonon, four-phonon and isotope scattering but none by spins, and wave-like tunnelling between branches, on forces from r²SCAN+U", "program": "The DFT code, phono3py 4.13 and FourPhonon 1.3, with our own scripts for the force constants", "known_error": "In our tests near 300 K, some in PBEsol, crystals that were too anharmonic for this method or had imaginary modes came out at 0.3 to 4 times the measured value."}, "notes": ["The crystal is taken as perfectly ordered, and any mixing of its elements on one kind of site, as in a solid solution, would usually lower the conductivity, and greatly if their masses differ widely.", "The forces are those of the ferromagnetic state that was calculated, at 0 K. Heat that the spins carry is left out, and so is their scattering of phonons. That scattering would lower the lattice's part, above all where the spins are disordered. In our test at 300 K, MnF₂, MnO and MnTe, and NiO and Fe₂O₃ with a U, came out at 0.7 to 1.4 times their measured conductivities, but Cr₂O₃ at 3.4 times.", "An element's sites are numbered in the order in which the structure lists them.", "Wavevectors q are in the reciprocal axes of the conventional cell.", "The remaining notes are on the crystal's structure and ground state.", "In our tests on oxides, the gap in r²SCAN with a U missed measured ones by 0.5 eV on average, and was about as often too wide as too narrow.", "r²SCAN+U can choose the wrong magnetic order, or give one to a crystal that really has none.", "With a U, an order of the d orbitals can distort a crystal far more than it really does."], "caution": "Some of these results are doubtful; see the notes after them.", "values": {"conductivity_W_per_m_K": null}, "structure": {"cell": {"a": 5.318, "b": 9.311, "c": 12.186}, "sites": [["K", "4a", 0, 0.1646, 0], ["V", "4a", 0, 0.1683, 0.2954], ["H", "4a", 0, 0.1674, 0.5506], ["H", "4a", 0, 0.4984, 0.7386], ["P", "4a", 0, 0.1661, 0.6649], ["P", "4a", 0, 0.4978, 0.8527], ["O", "4a", 0, 0.0089, 0.6975], ["O", "4a", 0, 0.3472, 0.394], ["O", "8b", 0.2358, 0.4175, 0.8924], ["O", "8b", 0.2383, 0.2463, 0.6983]], "relaxed_in": "r²SCAN+U (U = 1 eV on V)", "starting_structure": "a calculated one from the Materials Cloud three-dimensional crystals database, as copied in the data set Massive Atomic Diversity"}, "ground_state": {"method": "r²SCAN+U", "program": "dft", "energy_above_hull_meV_per_atom": 0, "magnetic_order": "ferromagnetic", "kind_of_order_is_decided_in_this_method": false}, "notes_on_the_results": {"notes": ["Those differ slightly, which adds to the error of any difference between the runs, and can by itself fail a check.", "The conductivity isn't settled, since the calculation gives its phonons a mean width of 14.1% of their frequencies, which is too wide for the method, whose limit is 8%. That width may be the method's error, since the crystal has stiff bonds, with phonons up to 2564 cm⁻¹, and where such bonds swing, as in a molecular ion, this method can overstate four-phonon scattering. Without four-phonon scattering, whose calculated rates are unsure once they are so high, the mean width would be 5.8%. The fitted force constants give no imaginary phonon.", "The solution itself came to 1.26 W/(m K), as a mean over directions. That and the figures below may be far off, and count as no values. In our tests, crystals that were too anharmonic mostly came out at 0.4 to 0.9 times their measured conductivities, but CuI at 4 times. The force constants were fitted to the forces in 70 randomly displaced supercells, with Born charges found by perturbation theory with PBEsol+U, on the crystal as relaxed in that, with a U of 2.4 eV on V.", "By direction, the solution came to 1.46 W/(m K) along a, 1.38 along b and 0.95 along c.", "The heat capacity is 2.66 MJ/(m³ K). In displacements as large as classical thermal motion's, the cubic forces are 21% of the harmonic ones. The strongest bonds set that figure, which says little of a loosely held atom. Over all the modes, most of which carry little heat, the phonons' widths are on average 14.1% of their frequencies, and would be 5.8% without four-phonon scattering. Four-phonon collisions make 46% of the scattering of those that carry the heat.", "Half of the heat is carried by phonons below 96 cm⁻¹, and nine tenths below 369, in a spectrum that reaches 2564 and whose widest gap runs from 1204 to 2555. Half is carried by free paths of over 1.3 nm, in modes that hold 2.0% of the heat capacity. Half is carried by phonons that are faster than 2.7 km/s, and half by those that live longer than 0.43 ps. These medians follow whichever modes still carry the heat, so more scattering can raise them.", "By frequency, in steps of 100 cm⁻¹ from zero, the shares of the heat are 52, 29, 6, 6, 1, 1 and 1%, with 4% above 700. By branch, counted from the lowest at each wavevector, the first 6 carry 14, 17, 6, 2, 2 and 2%, and the other 66 together 57%.", "These are the 8 modes with the largest shares of the heat on this mesh of 270 wavevectors, each with its number of equivalent wavevectors, its frequency, speed and lifetime, and their joint share: branch 2 at q = (1/9, 0, 0), ×2, 29 cm⁻¹, 4.2 km/s, 5.7 ps, 3.5%; branch 7 at q = (1/9, 1/5, 1/3), ×8, 79 cm⁻¹, 5.4 km/s, 0.88 ps, 3.3%; branch 1 at q = (1/9, 0, 1/3), ×4, 35 cm⁻¹, 3.8 km/s, 3.0 ps, 3.2%; branch 2 at q = (1/9, 1/5, 0), ×4, 42 cm⁻¹, 4.0 km/s, 2.8 ps, 2.8%; branch 2 at q = (0, 1/5, 0), ×2, 31 cm⁻¹, 4.0 km/s, 4.6 ps, 2.7%; branch 2 at q = (1/9, 1/5, 1/3), ×8, 47 cm⁻¹, 3.6 km/s, 1.5 ps, 2.5%; branch 1 at q = (0, 1/5, 1/3), ×4, 35 cm⁻¹, 2.9 km/s, 2.7 ps, 1.7%; branch 2 at q = (1/9, 0, 1/3), ×4, 35 cm⁻¹, 2.8 km/s, 2.8 ps, 1.7%. The modes nearest Γ also stand for the longer waves that the mesh misses, so their shares, and those of the lowest frequencies, depend on the mesh. The four-phonon rates are sampled at random, so the lifetime and share of a mode that is scattered mostly that way can be far off.", "It would be 54% higher without four-phonon scattering, the same with one isotope of each element, and the same by relaxation times, which treat every collision as resisting the flow. Tunnelling between modes gives 63% of it, or 0.79 W/(m K), which is left out of the shares of the heat above. Our own correction for the longest sound waves, which phono3py's mesh samples poorly, gives 4% of the conductivity. In grains of 100 nm, whose walls scatter every phonon, it is 1.24 W/(m K), or 98% as much. That includes 0.79 W/(m K) of tunnelling, which was calculated again with the walls' scattering added to the modes' widths. Of the heat in those grains, tunnelling aside, half is carried below 100 cm⁻¹ and nine tenths below 371, and the lowest three branches carry 35%. With tunnelling, the conductivity within such a grain is 1.43 W/(m K) along a, 1.35 along b and 0.94 along c. Tunnelling isn't calculated again for the mean values without four-phonon scattering and with one isotope of each element, but is held at 0.79 W/(m K).", "By the fitted force constants, the lowest optical mode at Γ is 48 cm⁻¹, moving the atoms mostly along b, with 46% of its kinetic energy on O (16% on O4 and 14% on O3), 27% on P (14% on P1 and 13% on P2) and 25% on V; and the lowest mode of the waves that double the cell, at q = (0, 0, 1/2), is 28 cm⁻¹, moving the atoms mostly along b, with 40% of its kinetic energy on O (14% on O4 and 13% on O3), 25% on P (13% on P1 and 12% on P2), 21% on V and 13% on K. Under 40 cm⁻¹ the fit can be off by tens of cm⁻¹, and can hide a weak instability. A mode can be low because its atoms are heavy, so these shares needn't show which atom is held most loosely.", "At 600 K its phonons are strongly damped. Heat then also shifts their frequencies, which is left out, and can change the value by a third or more. The widths and the four-phonon share may be too high, and the conductivity too low, since the crystal has stiff bonds, with phonons up to 2564 cm⁻¹, and where such bonds swing, as in a molecular ion, this method can overstate four-phonon scattering. Hydrogen's zero-point motion is large, and its effect on the force constants is left out. In our test, r²SCAN gave LiH 1.5 times its measured conductivity, and NaH 3 times a pressed pellet's.", "A separate calculation of its harmonic spectrum, by frozen waves, found no imaginary mode at its own wavevectors.", "The remaining notes are on the crystal's structure and ground state.", "The crystal's relaxation began in space group P6_3mc with 24 atoms in the primitive cell, and didn't keep that symmetry.", "The magnetic order is undecided, since the lowest states are too close to rank with confidence.", "The gap depends on the order: in r²SCAN+U and on the same k-points, another state, with opposed spins and no net moment, has a gap that is 0.33 eV wider."]}, "run_times": {"this_property": ["Drawing of randomly displaced supercells: 3 s on 4 vCPUs (AMD EPYC).", "r²SCAN+U single point, 73 runs (spin-polarised): from 38 s (72 atoms, 2×2×2 k-mesh) to 8.3 min (120 atoms, 2×2×2 k-mesh) on 16 vCPUs, summing to 3.2 h.", "r²SCAN+U single point, with its SCF unconverged (96 atoms, 2×2×2 k-mesh, spin-polarised): 10 min on 16 vCPUs (AMD EPYC).", "r²SCAN+U single point (96 atoms, 2×2×2 k-mesh, spin-polarised): 13 min on 32 vCPUs (AMD EPYC).", "PBEsol+U single point, 4 runs (24 atoms, spin-polarised): from 11 s (16 k-points, light settings) to 21 s (30 k-points) on 4 vCPUs (AMD EPYC), summing to 64 s.", "PBEsol+U search for the lowest filling of the orbitals, 2 runs (24 atoms, 12 k-points, spin-polarised, light settings): 12 s to 1.7 min each on 4 vCPUs (AMD EPYC).", "PBEsol+U relaxation, 2 runs (24 atoms, spin-polarised): 18 s (147 k-points, 2 steps) and 30 s (30 k-points, 10 steps) on 16 vCPUs (AMD EPYC).", "PBEsol+U single point with band energies, 2 runs (24 atoms, 147 k-points, spin-polarised): 15 s (bands at 8 k-points) and 29 s (bands at 59 k-points) on 16 vCPUs (AMD EPYC).", "PBEsol+U DFPT permittivity and Born charges with their ground state (24 atoms, 80 k-points, further k-points of its own for the field's response, spin-polarised): 2.8 min on 16 vCPUs (AMD EPYC).", "phono3py and FourPhonon, phonon Boltzmann transport with three-phonon scattering and randomly sampled four-phonon processes, after a fit of force constants to given forces (24 atoms, 270 three-phonon q-points): 6.5 min on 16 vCPUs (Intel Xeon).", "Together these used 64 vCPU-hours."]}}